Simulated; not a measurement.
{"formula": "CaSiO3", "space_group": "C2/c", "property": "lattice thermal conductivity", "of": {"temperature_K": 300}, "method": {"name": "the phonons' Boltzmann equation with three-phonon, four-phonon and isotope scattering, and wave-like tunnelling between branches, on forces from r²SCAN", "program": "The DFT code, phono3py 4.13 and FourPhonon 1.3, with our own scripts for the force constants", "known_error": "In our tests near 300 K, some in PBEsol, crystals that were too anharmonic for this method or had imaginary modes came out at 0.3 to 4 times the measured value."}, "notes": ["An element's sites are numbered in the order in which the structure lists them.", "Wavevectors q are in the reciprocal axes of the conventional cell.", "The remaining notes are on the crystal's structure and ground state.", "A real form can lie above another if it is made at high pressure or temperature. DFT can also misrank two forms, as r²SCAN puts rutile above anatase, and hcp Co above bcc.", "The gap in r²SCAN is typically 20 to 30% too narrow, by our tests."], "caution": "Some of these results are doubtful; see the notes after them.", "structure": {"cell": {"a": 11.806, "b": 6.846, "c": 10.513, "beta": 111.26}, "sites": [["Ca", "4c", 0.25, 0.25, 0], ["Ca", "8f", 0.0869, 0.2407, 0.499], ["Si", "4e", 0, 0.8407, 0.25], ["Si", "8f", 0.1281, 0.4528, 0.2447], ["O", "4e", 0, 0.3581, 0.25], ["O", "8f", 0.0499, 0.0558, 0.8948], ["O", "8f", 0.1116, 0.3061, 0.7477], ["O", "8f", 0.1277, 0.4043, 0.096], ["O", "8f", 0.2293, 0.3989, 0.3876]], "relaxed_in": "r²SCAN", "starting_structure": "a measured one from the Crystallography Open Database"}, "values": {"conductivity_W_per_m_K": null}, "ground_state": {"method": "r²SCAN", "program": "dft", "energy_above_hull_meV_per_atom": 17, "magnetic_order": "none"}, "notes_on_the_results": {"notes": ["The conductivity isn't settled, since at 300 K the calculated widths of its phonons are on average 8.1% of their frequencies, and we trust this perturbation theory only up to 8%. The fitted force constants give no imaginary phonon.", "The solution itself came to 1.64 W/(m K), as a mean over directions. That and the figures below may be far off, and count as no values. In our tests, crystals that were too anharmonic mostly came out at 0.4 to 0.9 times their measured conductivities, but CuI at 4 times. The force constants were fitted to the forces in 70 randomly displaced supercells, with Born charges found by perturbation theory with r²SCAN.", "By direction, the solution came to 1.57 W/(m K) along a, 1.44 along b and 1.79 along c, and its principal values are 1.44, 1.54 and 1.92. The lowest lies along b.", "The heat capacity is 2.17 MJ/(m³ K). In displacements as large as classical thermal motion's, the cubic forces are 14% of the harmonic ones. The strongest bonds set that figure, which says little of a loosely held atom. Over all the modes, most of which carry little heat, the phonons' widths are on average 8.1% of their frequencies. Four-phonon collisions make 18% of the scattering of those that carry the heat.", "Half of the heat is carried by phonons below 59 cm⁻¹, and nine tenths below 359, in a spectrum that reaches 1169 and whose widest gap runs from 738 to 915. Half is carried by free paths of over 11 nm, in modes that hold 0.40% of the heat capacity. Half is carried by phonons that are faster than 3.7 km/s, and half by those that live longer than 2.4 ps. These medians follow whichever modes still carry the heat, so more scattering can raise them.", "By frequency, in steps of 50 cm⁻¹ from zero, the shares of the heat are 37, 28, 11, 3, 3, 4, 2, 2, 3 and 1%, with 4% above 500. By branch, counted from the lowest at each wavevector, the first 6 carry 23, 24, 16, 1, 1 and 2%, and the other 84 together 33%.", "These are the 8 modes with the largest shares of the heat on this mesh of 210 wavevectors, each with its number of equivalent wavevectors, its frequency, speed and lifetime, and their joint share: branch 3 at q = (0, 0, 1/5), ×2, 52 cm⁻¹, 7.6 km/s, 5.6 ps, 5.1%; branch 2 at q = (1/3, 0, 0), ×2, 43 cm⁻¹, 4.9 km/s, 7.1 ps, 3.8%; branch 3 at q = (0, 1/7, 0), ×2, 45 cm⁻¹, 6.3 km/s, 5.6 ps, 3.7%; branch 2 at q = (0, 1/7, 0), ×2, 34 cm⁻¹, 4.8 km/s, 9.3 ps, 3.5%; branch 2 at q = (0, 0, 1/5), ×2, 33 cm⁻¹, 4.8 km/s, 9.4 ps, 3.5%; branch 1 at q = (0, 0, 1/5), ×2, 32 cm⁻¹, 4.7 km/s, 9.3 ps, 3.3%; branch 2 at q = (1/3, 0, −1/5), ×2, 41 cm⁻¹, 4.8 km/s, 5.6 ps, 3.0%; branch 1 at q = (0, 1/7, 1/5), ×4, 35 cm⁻¹, 3.4 km/s, 8.6 ps, 3.0%. The modes nearest Γ also stand for the longer waves that the mesh misses, so their shares, and those of the lowest frequencies, depend on the mesh. The four-phonon rates are sampled at random, so the lifetime and share of a mode that is scattered mostly that way can be far off.", "It would be 15% higher without four-phonon scattering, the same with one isotope of each element, and the same by relaxation times, which treat every collision as resisting the flow. Tunnelling between modes gives 42% of it, or 0.69 W/(m K), which is left out of the shares of the heat above. Our own correction for the longest sound waves, which phono3py's mesh samples poorly, gives 11% of the conductivity. In grains of 100 nm, whose walls scatter every phonon, it is 1.49 W/(m K), or 91% as much. Of the heat in those grains, tunnelling aside, half is carried below 72 cm⁻¹ and nine tenths below 385, and the lowest three branches carry 57%. With the bulk crystal's tunnelling, the conductivity within such a grain is 1.44 W/(m K) along a, 1.31 along b and 1.61 along c. Tunnelling isn't calculated again for the mean values without four-phonon scattering, with one isotope of each element and in grains, but is held at 0.69 W/(m K).", "By the fitted force constants, the lowest optical mode at Γ is 78 cm⁻¹, with 48% of its kinetic energy on Ca (44% on Ca1), 41% on O (17% on O5 and 13% on O2) and 10% on Si; and the lowest mode of the waves that double the cell, at q = (1/2, 1/2, 1/2), is 64 cm⁻¹, with 72% of its kinetic energy on O (39% on O5 and 15% on O2), 17% on Si (11% on Si2) and 10% on Ca (10% on Ca2).", "At 300 K its phonons are strongly damped. Heat then also shifts their frequencies, which is left out, and can change the value by a third or more.", "A separate calculation of its harmonic spectrum, by frozen waves, found no imaginary mode at its own wavevectors.", "The remaining notes are on the crystal's structure and ground state.", "The crystal lies 17 meV per atom above another structure of this formula, a measured one (COD 9005777) in space group P-1."]}, "run_times": {"this_property": ["Drawing of randomly displaced supercells: 3 s on 4 vCPUs (Intel Xeon).", "r²SCAN single point, 68 runs: from 8 s (150 atoms, 1 k-point) to 31 s (150 atoms, 4 k-points) on 16 vCPUs, summing to 17 min.", "r²SCAN single point, 6 runs (90 atoms, 2 k-points): 17 to 23 s each on 4 vCPUs (AMD EPYC), summing to 1.9 min.", "r²SCAN DFPT permittivity and Born charges with their ground state (30 atoms, 24 k-points, further k-points of its own for the field's response): 26 s on 16 vCPUs (AMD EPYC).", "phono3py and FourPhonon, phonon Boltzmann transport with three-phonon scattering and randomly sampled four-phonon processes, after a fit of force constants to given forces (30 atoms, 210 three-phonon q-points): 11 min on 16 vCPUs (AMD EPYC).", "Together these used 7.8 vCPU-hours."]}}